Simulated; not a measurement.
{"fragment": "SiH2CH3", "formula": "SiCH5", "face": "Ti₅Si₃(0001)", "about": "Part of a network of reactions for the thermal atomic layer deposition of Ti5Si3 on itself. The slab was cut from the crystal at rev-vdW-DF2's lattice (a = 7.444, c = 5.105 Å), and is 7.7 Å thick, with its lowest 53% of atoms held and Si and Ti outermost. In rev-vdW-DF2 it had the lowest surface energy of 13 endings of 3 low-index faces that aren't polar, each in its smallest cell, at chemical potentials midway between those of the film's equilibria with its two neighbouring solids. It's a magnet in rev-vdW-DF2, with up to 0.3 μB on an atom, and the learned potentials that proposed its structures take no spin. In rev-vdW-DF2's tests of this slab with Cl, CO and an adatom, a finer k-mesh than the energies' moved an energy of adsorption by up to 0.005 eV (0.2%), and more held layers by 0.08 eV (3.8%), where the percentages are of those energies' mean size. The moments lie in the slab's held underside, and the calculated crystal has none. They vary by a few μB a cell with the method and the k-mesh, at little cost in energy. r²SCAN+rVV10 would make the clean slab a stronger magnet, and 10 meV an atom lower than without spin, but that state isn't used.", "method": "Plane-wave PAW DFT. rev-vdW-DF2 made the structures and vibrations, from starts that learned potentials proposed, and r²SCAN+rVV10, optB88-vdW and RPBE are single points on those structures. optB88-vdW is close kin to rev-vdW-DF2, so their agreement shows little, and RPBE has no dispersion, so it binds large fragments too weakly. A star marks what is adsorbed. Each fragment is alone in its cell on a clean face, where a film that grows is crowded and rough. Energies are electronic, with no zero-point energy unless they say so. The slab is Ti54Si36, with its lowest 48 atoms held, in a cell of 1.44 nm² by 25 Å, with a dipole correction. Its k-mesh is 2×2 shifted for structures and 3×3 shifted for energies, which are extrapolated from a Gaussian smearing of 0.2 eV. Each energy had a search for lower electronic states. rev-vdW-DF2's also tested for a magnet, and the other methods have spin only where it found one. Free molecules and solids were relaxed in rev-vdW-DF2 too, in cells and meshes of their own, and each method has one cutoff for them and the slab. Atoms count as bonded within 1.22 times the sum of their covalent radii plus 0.1 Å, and hollows of different stacking aren't told apart. Wavenumbers are with the slab held still, so by the reduced mass the stretch of a bond to one of its atoms is too low, by up to about half where that atom is much the lighter.", "search": "The learned potential PET-MAD relaxed 40 starts, which were made by docking it at random sites. It then tried 16 changes to the lowest. Another learned potential relaxed 96 more starts. DFT relaxed 3 of the proposed structures.", "known_errors": ["Against 9 binding energies of H, O and small molecules on Ru, Rh and Ir, derived from measurements, the mean absolute error was 0.33 eV (29% of the mean size) in rev-vdW-DF2, 0.49 (43%) in r²SCAN+rVV10, 0.33 (29%) in optB88-vdW and 0.29 (25%) in RPBE. In rev-vdW-DF2, all of them were too strong. RPBE's error is mostly that of NH₃ and two alkanes, which it binds too weakly or not at all. In rev-vdW-DF2, 7 differences between them of over 0.2 eV (0.61 on average) were 25% off, and 100% had the right sign. So rev-vdW-DF2 missed our pass mark (0.2 eV and 25%, with differences under 50% off and 85% right in sign). Trends between faces are barely tested. No measured case had a halogen, a precursor or a large ligand, or was on Mo or a compound.", "A random 75 early fragments were searched again, about three times as hard and from another seed. In rev-vdW-DF2 that found a state over 0.1 eV lower (3% of a mean formation energy) in 6 of them, by at most 0.8 eV. The larger ones among them had had about 50 to 65 starts on PET-MAD, where later ones have 112."], "first_starts_that_became_something_else_on_PET-MAD": {"SiHCH3* + H*": 4}, "formation_energy_eV": {"reaction": "CH4(g) + SiH4(g) → SiH2CH3* + 1.5 H2(g)", "rev-vdW-DF2": -1.96, "r²SCAN+rVV10": -2.06, "optB88-vdW": -1.85, "RPBE": -1.03, "range": "1.03 eV, 60% of their mean size (0.21 eV without RPBE)", "signs": "agree"}, "in_rev-vdW-DF2": {"bonded": "Si to 3 Ti; H to 1 Ti (×2)", "bonds_to_the_slab_Å": {"Si5–Ti(s)": [2.53, 2.53, 2.58], "H6–Ti(s)": [2.08], "H7–Ti(s)": [2.08]}, "own_bonds_Å": {"C1–H2": 1.12, "C1–H3": 1.1, "C1–H4": 1.1, "C1–Si5": 1.89, "Si5–H6": 1.57, "Si5–H7": 1.57}, "bader_charge_e": -0.67, "bader_charges_e": {"C1": -0.73, "H2": -0.02, "H3": 0.04, "H4": 0.04, "Si5": 1.32, "H6": -0.66, "H7": -0.66}, "work_function_eV": {"clean": 4.54, "with_it": 4.31}, "d_band_centre_of_the_bonded_atoms_when_clean_eV": 0.95, "moment_of_the_cell_μB": {"clean": 2.07, "with_it": 2.37}, "largest_move_of_a_slab_atom_Å": 0.13, "wavenumbers_cm-1": "95 131 193 208 260 262 586 670 686 722 728 866 978 1262 1351 1402 1719 1749 2774 2974 3037", "structure_Å": "C1 0.00 0.00 2.70; H2 0.01 -0.97 2.13; H3 0.90 -0.02 3.33; H4 -0.90 -0.03 3.32; Si5 0.00 1.53 1.58; H6 -1.28 2.38 1.90; H7 1.28 2.38 1.90; Ti(s) 0.00 -0.37 -0.17; Ti(s) -1.61 2.43 -0.15; Ti(s) 1.61 2.43 -0.15"}, "doubts": ["Some of these results are doubtful; see the notes after them."], "notes_on_the_results": {"doubts": ["It has no spin in r²SCAN+rVV10, which would make the slab a stronger magnet. Its energy includes rev-vdW-DF2's change with spin less the clean slab's, of -0.01 eV.", "It had the program's warning on its electronic state: unconfirmed state."]}, "run_times": ["a search for a fragment's poses with the learned potential PET-MAD (97 atoms): 226 s on 16 vCPUs (AMD EPYC).", "relaxations with a learned potential, and not DFT (97 atoms): 16 s on one shared H100.", "rev-vdW-DF2 relaxation of a slab, 4 runs (90 to 97 atoms): 360 to 824 s each on 16 vCPUs (AMD EPYC, Intel Xeon).", "rev-vdW-DF2 single point on a slab, with a search for lower electronic states, 5 runs (90 to 97 atoms): 38 to 9,352 s each on 16 vCPUs (AMD EPYC, Intel Xeon).", "r²SCAN+rVV10 single point on a slab, with a search for lower electronic states, 2 runs (90 to 97 atoms): 181 to 334 s each on 16 vCPUs (AMD EPYC, Intel Xeon).", "optB88-vdW single point on a slab, with a search for lower electronic states, 2 runs (90 to 97 atoms): 889 to 3,874 s each on 16 vCPUs (AMD EPYC, Intel Xeon).", "RPBE single point on a slab, with a search for lower electronic states, 2 runs (90 to 97 atoms): 1,153 to 1,175 s each on 16 vCPUs (AMD EPYC).", "rev-vdW-DF2 force constants of an adsorbate by finite differences in the DFT code, 2 runs (97 atoms): 611 to 1,993 s each on 16 vCPUs (AMD EPYC, Intel Xeon)."]}